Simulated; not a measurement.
{"property": "XPS core-level shifts at a defect", "host": "monoclinic HfO₂", "formula": "HfO2", "space_group": "P2_1/c", "defect": "Sc on a site of Hf next to Sn on a site of Hf", "symbol": "Sc_Hf–Sn_Hf(-1)", "charge": -1, "series": ["Core-level shifts of Sc in monoclinic HfO₂", "Core-level shifts of Sn in monoclinic HfO₂", "Core-level shifts of the host's atoms around a guest on a site of Hf next to Sn on a site of Hf in monoclinic HfO₂"], "method": "Every value is calculated by DFT, and not measured, in the plane-wave PAW program VASP 6.6.1. The cell has 144 sites, on a lattice from r²SCAN in our DFT code, with one mean-value k-point, a cutoff of 410 eV and the PAW files Hf_sv_GW, O, Sc_sv and Sn_d. The start is the lowest state of this charge in an earlier search of many sites, shapes and spins, in r²SCAN and HSE06. Its relaxation is in the meta-GGA r²SCAN, as a closed shell. That state's bonds, charges and core levels are used to choose at most three atoms, within 5.5 Å of the defect. On that structure, r²SCAN, the screened hybrid HSE06 and the GGA PBEsol give each one's binding energy as the difference of two total energies (ΔSCF), without and with a whole core hole. Its electron leaves the cell, the valence electrons relax, and the atoms and the other core electrons are held. The hole has no spin, and there is no spin–orbit coupling. Such an energy holds a constant of the PAW file, so only its shift is given, from a reference in the same supercell. Our own code aligns each cell with the perfect one by its far atoms' core levels, and takes out the potential of a charged defect's images, as Kumagai and Oba's point charges (Phys. Rev. B 89, 195205) in the crystal's calculated static permittivity. Bader charges are from critic2, with the smooth valence density summed in the whole density's basins, so they can differ from all-electron ones. The warm-ups start from neutral atoms' density, which in a charged cell draws a harmless warning from VASP's mixer (BRMIX).", "definitions": "A positive shift is to a higher binding energy. It's that between two peaks of one sample, with one Fermi level, in the limit of few defects. A defect that moves the Fermi level also moves all the peaks together, which isn't counted. A charged defect's own potential is counted, with no screening by free carriers or by a nearby defect of the other sign. The initial-state part is from the Kohn–Sham core level in the ground state, and the screening part is the rest, which is negative where the electrons screen the hole better than at the reference. The final state is the one that an SCF with a closed shell reached, and there are no satellites, widths or intensities. Few atoms lie beside a dilute defect, so a shift doesn't show that its peak could be seen. A small v is a vacancy.", "lab_check": "This method missed its lab check, whose mark was a mean miss of 25%. On 36 shifts of a host's atom with one or two known bonds changed, r²SCAN's mean miss was 0.63 eV, or 56% of the measured shifts' mean size (59% in HSE06 and 52% in PBEsol). Of the 34 that were measured at 0.3 eV or more, it gave 33 the right sign and 1 almost no shift, but it gave the smaller shift of Si–H in silicon the wrong sign. All are lines of O, C, Si, Ge or As, so no metal's line was checked, and none was measured at a lone defect in a bulk crystal. They are of the same bond at a surface, at an interface or in a film, where its strain, screening and charge differ. Our shift was too large in 13 of the 14 where our defect was charged (mostly O–H), and too small in 15 of the 22 where it was neutral. On 6 shifts between two forms of a guest, mostly in heavily doped or implanted samples, r²SCAN's mean miss was 2.55 eV (89%), with every sign right. Most of that miss is from two shifts in SiO₂ between forms of opposite charge, which it made about 2.5 times too large.", "known_error": "In our tests in r²SCAN, a cell about twice as large moved 35 shifts at 16 charged defects by a mean 0.02 eV (1.5% of their mean size) and at most 0.08, and 12 shifts at 6 neutral ones by a mean 0.04 eV (6%) and at most 0.15, at a deep defect in silicon. A cutoff of 600 eV with harder PAW files for the light elements moved 20 shifts by a mean 0.01 eV (0.7%). Like atoms' core levels in the perfect cells differ by up to 0.04 eV, and mostly by under 0.01, so a shift of under 0.1 eV means little. Searching 61 defects again, with three times the random moves, found a lower state at 7 of their 183 stable charges (4%).", "lines": [{"line": "Sc 2p", "atom": "Sc1", "which": "the defect's own Sc", "neighbours_in_r²SCAN": "7 O at 2.06 to 2.33 Å", "Bader_charge_in_r²SCAN_e": 2.11, "against": "the line of Sc_Hf(-1) in the same crystal", "shift_eV": {"r²SCAN": 0.03, "HSE06": 0.04, "PBEsol": 0.03}, "agreement_between_methods": "The three methods agree that it's within 0.1 eV of zero. They span 0.01 eV.", "parts_in_r²SCAN_eV": {"initial_state": 0.04, "screening": -0.01}, "alignment_and_images_included_in_r²SCAN_eV": 0.03, "reference_sites_in_r²SCAN": [{"neighbours": "7 O at 2.06 to 2.32 Å", "Bader_charge_e": 2.11}]}, {"line": "Sn 3d", "atom": "Sn2", "which": "the defect's own Sn", "neighbours_in_r²SCAN": "7 O at 2.03 to 2.41 Å", "Bader_charge_in_r²SCAN_e": 2.56, "against": "the line of Sn_Hf(0) in the same crystal", "shift_eV": {"r²SCAN": -0.19, "HSE06": -0.2, "PBEsol": -0.19}, "agreement_between_methods": "The three methods agree on the sign. They span 0.01 eV, or 5% of their mean size.", "parts_in_r²SCAN_eV": {"initial_state": -0.2, "screening": 0.01}, "alignment_and_images_included_in_r²SCAN_eV": -0.24, "reference_sites_in_r²SCAN": [{"neighbours": "7 O at 2.04 to 2.39 Å", "Bader_charge_e": 2.56}]}, {"line": "O 1s", "atom": "O7", "which": "the O whose bonds the defect changes most, or one of several such, which is on or near a site of its own, 2.1 Å from the nearest part of the defect", "neighbours_in_r²SCAN": "1 Sn at 2.08 Å, 2 Hf at 2.16 to 2.21 Å and 1 Sc at 2.33 Å", "Bader_charge_in_r²SCAN_e": -1.32, "against": "the line of O on the same kind of site in the perfect crystal", "shift_eV": {"r²SCAN": -0.24, "HSE06": -0.24, "PBEsol": -0.25}, "shift_from_the_mean_line_of_all_its_sites_eV": {"r²SCAN": 0.0, "HSE06": 0.02, "PBEsol": -0.02}, "agreement_between_methods": "The three methods agree on the sign. They span 0.01 eV, or 4% of their mean size.", "parts_in_r²SCAN_eV": {"initial_state": -0.12, "screening": -0.12}, "alignment_and_images_included_in_r²SCAN_eV": -0.22, "reference_sites_in_r²SCAN": [{"is_this_atom's": true, "share": 0.5, "neighbours": "4 Hf at 2.14 to 2.25 Å", "Bader_charge_e": -1.35, "shift_from_the_mean_eV": 0.24}, {"share": 0.5, "neighbours": "3 Hf at 2.04 to 2.14 Å", "Bader_charge_e": -1.29, "shift_from_the_mean_eV": -0.24}]}], "structure_in_r²SCAN": {"shape": "One Sc lies on a 7-fold site of Hf, with 7 O at 2.06 to 2.33 Å. One Sn lies on a 7-fold site of Hf, with 7 O at 2.03 to 2.41 Å. Those two atoms are 4.00 Å apart.", "largest_force_eV_per_Å": 0.03, "triplet_above_the_closed_shell_at_this_structure_and_k_point_eV": 4.49, "nearest_and_most_shifted_atoms": {"columns": "atom, x, y and z (Å from the defect's middle), Bader charge (e), and initial-state shift (eV; Hf 4f, O 1s, Sc 2p and Sn 3d) from its own site in the perfect crystal, or for one of the defect's own atoms from its reference", "rows": ["Sc1 0.215 1.484 -1.323 +2.11 +0.04", "Sn2 -0.215 -1.484 1.323 +2.56 -0.20", "O3 1.507 -0.432 1.583 -1.29 -0.07", "O4 0.904 -3.014 0.551 -1.30 -0.06", "O5 1.942 0.399 -1.038 -1.29 -0.44", "O6 1.368 3.022 -2.065 -1.29 -0.48", "O7 -0.921 -0.141 -0.099 -1.32 -0.12", "O8 0.523 -2.181 3.195 -1.30 -0.13", "O9 -1.789 -2.614 2.226 -1.34 -0.07", "O10 0.950 2.162 0.585 -1.29 -0.40", "O11 -0.479 0.006 -2.762 -1.36 -0.45", "O12 -1.308 0.035 2.489 -1.34 -0.07", "O13 -1.407 2.610 -0.328 -1.36 -0.42", "O14 -0.982 2.570 -2.996 -1.35 -0.41", "O15 -1.427 -2.632 -0.422 -1.34 -0.45", "Hf16 2.641 1.075 0.821 +2.64 -0.30"]}, "references": {"Sc_Hf(-1)": "One Sc lies on a 7-fold site of Hf, with 7 O at 2.06 to 2.32 Å.", "Sn_Hf(0)": "One Sn lies on a 7-fold site of Hf, with 7 O at 2.04 to 2.39 Å."}, "primitive_cell_Å": ["5.1136 0.0000 -0.0068", "0.0000 5.1816 0.0000", "-0.8647 0.0000 5.2237"], "supercell_matrix": [[-1, 2, -1], [1, 2, 1], [2, -1, -1]], "nearest_image_Å": 12.4}, "run_times": ["r²SCAN relaxation in VASP, with core levels and a triplet's single point, 3 runs (144 atoms): 692 to 1,025 s each on 16 vCPUs (AMD EPYC, Intel Xeon).", "r²SCAN relaxation of the perfect cell in VASP, with core levels and Bader charges (144 atoms): 341 s on 16 vCPUs (AMD EPYC).", "r²SCAN single point in VASP, and its Bader charges in critic2, 4 runs (144 atoms): 252 to 353 s each on 16 vCPUs (AMD EPYC, Intel Xeon).", "r²SCAN single points without a core hole and with each, in VASP, from a semilocal warm-up, 4 runs (144 atoms): 508 to 2,250 s each on 16 vCPUs (AMD EPYC).", "HSE06 single point without a core hole, in VASP, from a semilocal warm-up, 4 runs (144 atoms): 1,096 to 2,109 s each on 16 vCPUs (AMD EPYC, Intel Xeon).", "HSE06 single point with a core hole, in VASP, from a semilocal warm-up, 7 runs (144 atoms): 1,254 to 2,491 s each on 16 vCPUs (AMD EPYC, Intel Xeon).", "PBEsol single points without a core hole and with each, in VASP, from a semilocal warm-up, 4 runs (144 atoms): 199 to 1,259 s each on 16 vCPUs (AMD EPYC).", "PBEsol single point without a core hole, in VASP, from a semilocal warm-up (144 atoms): 222 s on 16 vCPUs (AMD EPYC)."]}